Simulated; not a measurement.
{"formula": "MnCl2", "space_group": "R-3m", "property": "relaxed structure and ground state", "method": {"name": "rev-vdW-DF2", "program": "VASP 6.6.1", "in_general": "The crystal is relaxed with density functional theory in VASP, a plane-wave PAW code, using rev-vdW-DF2, a nonlocal van der Waals functional, with spin. DFT starts from a learned potential's guess (PET-MAD or PET-OMat) where that lies near the starting structure, and from the starting structure too where the guess goes far. A few collinear magnetic orders are tried wherever a moment survives, and the relaxation keeps the starting symmetry unless such an order lowers it. All this is at 0 K, for perfectly ordered crystals, without zero-point energy, spin–orbit coupling or a Hubbard U. VASP gives the energies, forces and stresses, and our own optimiser moves the atoms and the cell, with the stress corrected for the finite cutoff.", "caveats": ["This functional's exchange is a GGA's, which makes a magnetic insulator's gap far too narrow, or closes it. In our test rev-vdW-DF2 gave NiCl₂ 1.0 eV, where HSE06 gave 4.2."]}, "notes": ["This functional's exchange is a GGA's, which makes a magnetic insulator's gap far too narrow, or closes it. In our test rev-vdW-DF2 gave NiCl₂ 1.0 eV, where HSE06 gave 4.2."], "caution": "Some of these results are doubtful; see the notes after them.", "values": {"volume_Å3_per_atom": 22.48, "density_g_per_cm3": 3.1, "formation_energy_eV_per_atom": -1.219, "band_gap_eV": 2.01, "least_direct_gap_eV": 2.01, "magnetic_order": "antiferromagnetic", "net_spin_moment_μB_per_formula_unit": 0.0, "largest_atomic_spin_moment_μB": 4.32}, "structure": {"cell": {"a": 3.654, "c": 17.501}, "sites": [["Mn", "3a", 0, 0, 0], ["Cl", "6c", 0, 0, 0.2536]], "relaxed_in": "rev-vdW-DF2", "starting_structure": "a calculated one from the Alexandria database", "before_relaxation": {"space_group": "R-3m", "cell": {"a": 3.71, "c": 19.604}, "sites": [["Mn", "3a", 0, 0, 0], ["Cl", "6c", 0, 0, 0.263]]}}, "notes_on_the_results": {"notes": ["Relaxed MnCl₂: space group R-3m, 3 atoms in the primitive cell, 22.48 Å³ per atom, 3.10 g/cm³", "Neighbours: Mn has 6 Cl at 2.53 Å [MnCl₆ octahedron]. Cl has 3 Mn at 2.53 Å. The shortest Mn–Mn distance is 3.65 Å.", "The strongest bonds, judged by their lengths, form layers, and the shortest contact between those is Cl–Cl at 3.70 Å.", "Formation energy: −1.219 eV per atom, from antiferromagnetic γ-Mn (space group I4/mmm, not its usual form) and Cl₂ molecules.", "Magnetism: antiferromagnetic, with no net moment. Spins are opposed in 2/3 of the Mn–Mn pairs at 3.65 Å. The spins form (110) layers 1.8 Å apart, two up and two down. The moments within atomic spheres, whose radii are about 0.4 of each atom's shortest bond and so grow with it, are Mn ±4.32, Cl ±0.04 μB.", "This is the lowest state found from ten collinear starts. On the structure relaxed from parallel spins, rougher runs with fewer k-points give the states these energies in meV per Mn, by the share of Mn–Mn pairs that are opposed: this order (2/3 at 3.67 Å, 1/3 at 6.20 Å and 1/3 at 6.36 Å), −19.4; 2/3 at 3.67 Å, 2/3 at 6.20 Å and 1/3 at 6.36 Å, −18.9; 2/3 at 3.67 Å, 1/3 at 6.20 Å and 2/3 at 6.36 Å, −18.1; 2/3 at 3.67 Å, 2/3 at 6.20 Å and 2/3 at 6.36 Å, −17.0; parallel, 0. With each relaxed and with the full k-points, this state lies 21 meV per Mn below parallel spins. The list leaves out further states, from −2.1 up.", "By our own fit to the orders' energies, the Mn–Mn pairs at 3.67 Å favour opposed spins, yet this order has 1/3 of them parallel. So a non-collinear order, which this search leaves out, is likely to be lower.", "This order shifts atoms by up to 0.03 Å, which is averaged out in the structure above.", "Band gap (rev-vdW-DF2): 2.01 eV, direct. That is in the zone of the magnetic cell, which is 4 times as large as the crystal's primitive cell and folds its bands."]}, "run_times": {"this_calculation": ["The learned potential PET-OMat, first guess at the structure, which DFT may not use (3 atoms): 12 s on 4 vCPUs (AMD EPYC).", "VASP, rev-vdW-DF2 single point, 14 runs (spin-polarised, light settings): from 16 s (3 atoms, 64 k-points) to 70 s (12 atoms, 32 k-points) on 16 vCPUs, summing to 8.7 min.", "The learned potential PET-OMat, finite-difference Hessian to precondition DFT's relaxation, 6 runs: from 10 s (12 atoms) to 12 s (6 atoms) on 4 vCPUs (AMD EPYC), summing to 70 s.", "VASP, rev-vdW-DF2 relaxation, 6 runs (spin-polarised): from 68 s (3 atoms, 256 k-points, 3 steps) to 12 min (12 atoms, 64 k-points, 3 steps) on 16 vCPUs, summing to 28 min.", "VASP, rev-vdW-DF2 single point with band energies (12 atoms, 64 k-points, bands at 141 k-points, spin-polarised): 11 min on 16 vCPUs (Intel Xeon).", "Together these used 13 vCPU-hours."]}}